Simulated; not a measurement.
{"material": "amorphous SiO₂/largely crystalline HfO₂ with an oxide layer of 75% Mg and 25% V", "family": "dipole layers between amorphous silica and largely crystalline hafnia", "design": {"dopant": "V", "codopant": "Mg", "share": 75}, "added_cations_1e14_per_cm2": {"Mg": 5.44, "V": 1.81}, "method": "Learned potentials made this structure. NEP89 quenched the two films, and PET-MAD relaxed them, and then, with every mass set to 25 u, melted the middle of the stack at 5000 K, held it at 3200 K for 4.5 ps, cooled it to 1400 K in 9 ps and then to 100 K, and relaxed it. r²SCAN at 500 eV (PAW, Γ point, dipole correction) then relaxed it for up to 12 steps, towards 0.12 eV/Å. Atoms tagged 0 stayed where the potentials put them, and those tagged 2 moved as one body. The undoped stacks' and crystalline oxides' values were calculated beforehand in the DFT code, with the same PAW files. A threshold shift is the vacuum step of a blank, which is the same stack with a layer of HfO₂, less this stack's.", "check_against_measurements": "This method missed its check: for six elements, differences between mean shifts were 0.32 V off, where 0.25 was allowed and predicting no change gives 0.44. That supports a large change's direction, and not its size. The other quantities are unchecked. No measured shift was compared for V.", "limits": "There is no silicon channel, gate metal or fixed charge, and the layer was put at the interface by hand. The potentials have no explicit long-range electrostatics. PET-MAD's energies favour large dipoles more than r²SCAN's do, so it probably exaggerates differences between layers. The slab's free faces can set its gap. The melt's height is fixed by an assumed volume for each oxide, which the added thickness mostly repeats.", "note": "This is one small glass. Its step scatters from glass to glass by 0.6 to 1.2 V, depending on the layer, so only the mean of many is a prediction. A state's shares are as the DFT code divides it among the atoms, and another division would give other shares.", "zero_of_the_shifts": "The blank only adds HfO₂ to HfO₂, which should shift nothing, yet its vacuum step lies 0.26 ± 0.05 V from that of the stack with no layer, for an unknown cause. So the zero of these shifts is unsure by about that much, and those from the blank were mostly more negative than the measured ones.", "threshold_shift_of_all_cells_V": {"mean": -0.298, "standard_error": 0.081, "cells": 127, "mean_from_the_stack_with_no_layer": -0.029}, "r2SCAN": {"vacuum_step_hafnia_less_silica_eV": -1.105, "slab_gap_eV": 2.499, "highest_filled_state_shares": {"O": 0.94, "Si": 0.03, "Hf": 0.01, "V": 0.0, "Mg": 0.02}, "lowest_empty_state_shares": {"O": 0.25, "Si": 0.0, "Hf": 0.02, "V": 0.72, "Mg": 0.01}, "threshold_shift_V": -0.318, "largest_force_left_eV_per_angstrom": 0.089, "dopants": {"Mg": {"effective_coordination_number": 4.58, "oxygen_bond_angstrom": 2.054, "share_of_its_oxygens_on_Si": 0.67, "share_of_its_oxygens_on_Hf": 0.54}, "V": {"effective_coordination_number": 4.08, "oxygen_bond_angstrom": 1.735, "share_of_its_oxygens_on_Si": 0.33, "share_of_its_oxygens_on_Hf": 0.22}}, "Si_O_Si_bridges": 38, "oxygens_on_one_Si": 20, "O_O_bonds": 0}, "structure_from_the_learned_potentials": {"cell_angstrom": [10.5, 10.5, 29.0], "elements": "O O Si O O O O O O Si Si O Si Si Si O O O Si O O O Si O O O Si Si O O Si O O O Si O Si O O Si O O O O O Si O Si O Si Si O O Si Si Si O O O O O Si O O O O Si Si O O O O Hf Hf O Hf O O Hf O Hf O O Hf Hf O Hf O Hf O O O O O O Hf O O O O O Hf O Hf O O Hf Hf O O Hf O O O O O O O O O Hf O O O O Hf O O Hf Hf Hf O O Hf O Hf Hf O O O O O Hf O O O V O O O V O Mg O O O O Mg Mg O Mg Mg Mg", "tags": "1000010001111101010001000001111010010001110111011001110010010001001010101112121211112221212222111111221111212121222121221211221211112222222211221111111111111111111", "positions_angstrom": [[4.968, 4.269, 10.334], [2.27, 1.735, 8.62], [4.449, 5.534, 6.423], [8.019, 7.15, 5.43], [8.524, 3.012, 6.654], [0.683, 2.667, 10.575], [5.318, 6.712, 5.682], [0.569, 9.319, 8.87], [6.514, 10.289, 7.92], [1.864, 1.657, 10.216], [2.737, 5.366, 12.71], [5.609, 8.767, 9.833], [2.982, 1.927, 14.991], [1.756, 9.25, 11.534], [6.81, 8.898, 8.738], [0.836, 0.125, 17.466], [5.598, 1.404, 6.057], [8.312, 9.035, 9.373], [6.651, 0.181, 6.322], [6.735, 7.722, 7.628], [9.37, 0.597, 8.074], [3.4, 7.278, 9.688], [8.494, 4.187, 7.767], [1.124, 5.967, 8.546], [9.398, 8.479, 7.121], [2.342, 7.92, 7.399], [1.857, 1.486, 7.032], [9.795, 3.526, 10.451], [3.252, 2.071, 10.97], [6.118, 0.042, 15.611], [9.618, 8.177, 14.963], [7.057, 4.287, 8.468], [3.696, 4.061, 12.58], [2.818, 5.676, 6.329], [5.484, 4.293, 8.812], [4.309, 1.845, 14.084], [4.62, 2.615, 6.555], [8.17, 0.663, 5.885], [8.886, 5.684, 7.351], [4.001, 8.764, 9.962], [1.606, 9.227, 13.113], [5.866, 7.207, 15.311], [1.88, 10.378, 6.8], [3.49, 9.268, 11.451], [8.554, 2.606, 11.094], [1.909, 6.621, 9.989], [4.791, 5.529, 8.018], [4.536, 6.411, 14.843], [3.807, 9.406, 14.706], [1.972, 9.331, 8.034], [1.638, 6.504, 7.079], [9.846, 4.865, 11.29], [3.191, 0.907, 16.266], [8.741, 4.174, 16.26], [9.27, 1.555, 6.75], [6.573, 7.714, 6.008], [1.207, 7.897, 10.794], [0.367, 1.914, 6.474], [4.869, 4.063, 5.823], [9.367, 9.803, 14.763], [4.868, 2.918, 8.157], [9.285, 6.987, 6.469], [3.149, 9.836, 9.026], [7.061, 3.96, 13.196], [9.59, 3.572, 8.795], [6.321, 9.27, 5.536], [4.378, 3.169, 11.398], [9.541, 9.507, 8.377], [1.418, 0.22, 10.911], [3.066, 2.214, 6.235], [2.206, 5.554, 11.164], [0.346, 6.641, 6.077], [6.954, 7.083, 16.98], [8.264, 4.527, 19.42], [1.858, 1.128, 14.12], [3.122, 0.628, 22.033], [8.506, 2.635, 18.902], [8.372, 9.72, 21.554], [1.404, 9.988, 19.293], [6.62, 7.315, 23.567], [4.882, 9.691, 19.318], [4.314, 7.839, 19.431], [10.113, 5.312, 19.793], [4.905, 4.891, 19.53], [10.121, 5.876, 22.044], [3.118, 4.502, 23.518], [8.375, 3.211, 23.14], [7.697, 2.904, 16.108], [4.873, 8.463, 23.138], [1.945, 5.339, 17.461], [1.373, 6.992, 21.752], [4.87, 1.746, 21.747], [4.872, 6.994, 21.749], [3.12, 9.752, 23.501], [7.031, 8.448, 18.506], [3.126, 7.187, 17.985], [8.58, 7.721, 16.163], [3.732, 6.597, 13.351], [6.243, 3.429, 19.21], [10.04, 1.539, 15.809], [10.12, 7.314, 23.567], [3.122, 5.875, 22.044], [10.031, 0.193, 19.783], [8.172, 9.893, 19.271], [3.18, 0.189, 19.848], [6.635, 0.39, 19.921], [6.621, 5.878, 22.041], [3.804, 4.246, 16.784], [10.126, 2.061, 23.56], [4.911, 5.835, 17.692], [8.372, 8.466, 23.139], [6.744, 5.813, 19.932], [8.377, 4.47, 21.561], [1.376, 1.746, 21.742], [1.367, 9.717, 21.554], [8.231, 0.505, 17.616], [6.624, 9.758, 23.51], [2.992, 5.744, 19.916], [4.877, 9.718, 21.555], [10.126, 4.504, 23.518], [10.065, 1.824, 17.844], [3.122, 2.058, 23.567], [1.001, 2.541, 19.018], [4.219, 8.909, 17.283], [4.867, 4.468, 21.561], [4.871, 3.211, 23.142], [1.559, 8.179, 18.695], [6.622, 4.504, 23.512], [1.455, 4.428, 19.262], [6.577, 2.014, 17.856], [0.699, 10.497, 15.402], [3.542, 3.636, 18.683], [8.37, 6.995, 21.75], [10.124, 0.626, 22.034], [6.622, 2.064, 23.563], [1.372, 8.461, 23.138], [6.622, 0.629, 22.035], [3.124, 7.312, 23.57], [10.121, 9.756, 23.509], [8.373, 1.746, 21.747], [5.221, 0.569, 17.894], [9.451, 4.767, 14.952], [1.374, 3.21, 23.14], [1.372, 4.466, 21.559], [7.546, 1.449, 13.554], [0.687, 8.362, 15.56], [4.549, 10.185, 16.082], [3.273, 6.813, 15.821], [10.073, 3.843, 17.182], [7.898, 5.244, 17.312], [7.301, 2.567, 12.348], [5.216, 2.883, 16.624], [8.146, 0.754, 15.325], [1.47, 5.394, 13.727], [5.655, 2.221, 11.726], [2.402, 3.329, 15.58], [9.578, 7.314, 13.66], [0.883, 4.649, 15.65], [2.224, 7.845, 14.412], [4.83, 4.837, 15.019], [9.904, 5.537, 13.1], [3.46, 0.12, 13.145], [5.882, 3.121, 14.733]]}, "structure_after_r2SCAN": {"cell_angstrom": [10.5, 10.5, 29.0], "elements": "O O Si O O O O O O Si Si O Si Si Si O O O Si O O O Si O O O Si Si O O Si O O O Si O Si O O Si O O O O O Si O Si O Si Si O O Si Si Si O O O O O Si O O O O Si Si O O O O Hf Hf O Hf O O Hf O Hf O O Hf Hf O Hf O Hf O O O O O O Hf O O O O O Hf O Hf O O Hf Hf O O Hf O O O O O O O O O Hf O O O O Hf O O Hf Hf Hf O O Hf O Hf Hf O O O O O Hf O O O V O O O V O Mg O O O O Mg Mg O Mg Mg Mg", "tags": "1000010001111101010001000001111010010001110111011001110010010001001010101112121211112221212222111111221111212121222121221211221211112222222211221111111111111111111", "positions_angstrom": [[4.99, 4.227, 10.335], [2.27, 1.735, 8.62], [4.449, 5.534, 6.423], [8.019, 7.15, 5.43], [8.524, 3.012, 6.654], [0.776, 2.635, 10.572], [5.318, 6.712, 5.682], [0.569, 9.319, 8.87], [6.514, 10.289, 7.92], [1.906, 1.572, 10.218], [2.875, 5.248, 12.575], [5.605, 8.768, 9.83], [3.172, 1.738, 14.709], [1.736, 9.183, 11.553], [6.81, 8.898, 8.738], [1.094, -0.215, 17.129], [5.598, 1.404, 6.057], [8.311, 9.038, 9.368], [6.651, 0.181, 6.322], [6.735, 7.722, 7.628], [9.37, 0.597, 8.074], [3.419, 7.258, 9.643], [8.494, 4.187, 7.767], [1.124, 5.967, 8.546], [9.398, 8.479, 7.121], [2.342, 7.92, 7.399], [1.857, 1.486, 7.032], [9.867, 3.441, 10.407], [3.344, 1.907, 10.901], [6.23, -0.199, 15.343], [9.711, 7.891, 14.884], [7.057, 4.287, 8.468], [3.711, 3.869, 12.492], [2.818, 5.676, 6.329], [5.484, 4.293, 8.812], [4.548, 1.695, 13.86], [4.62, 2.615, 6.555], [8.17, 0.663, 5.885], [8.886, 5.684, 7.351], [3.997, 8.739, 9.938], [1.498, 9.0, 13.108], [6.062, 7.012, 15.152], [1.88, 10.378, 6.8], [3.478, 9.188, 11.448], [8.691, 2.407, 10.954], [1.939, 6.581, 9.955], [4.791, 5.529, 8.018], [4.763, 6.197, 14.637], [3.854, 9.195, 14.544], [1.972, 9.331, 8.034], [1.638, 6.504, 7.079], [9.882, 4.778, 11.224], [3.431, 0.789, 16.031], [8.952, 3.837, 16.013], [9.27, 1.555, 6.75], [6.573, 7.714, 6.008], [1.232, 7.838, 10.758], [0.367, 1.914, 6.474], [4.869, 4.063, 5.823], [9.504, 9.508, 14.639], [4.868, 2.918, 8.157], [9.285, 6.987, 6.469], [3.149, 9.836, 9.026], [7.26, 3.667, 13.055], [9.59, 3.572, 8.795], [6.321, 9.27, 5.536], [4.455, 3.021, 11.316], [9.541, 9.507, 8.377], [1.413, 0.151, 10.92], [3.066, 2.214, 6.235], [2.298, 5.467, 11.06], [0.346, 6.641, 6.077], [7.08, 6.721, 16.851], [8.533, 4.161, 19.127], [2.131, 0.881, 13.82], [3.376, 0.262, 21.729], [8.748, 2.274, 18.602], [8.626, 9.353, 21.25], [1.648, 9.698, 18.974], [6.875, 6.948, 23.263], [5.13, 9.34, 19.04], [4.52, 7.504, 19.185], [10.366, 4.959, 19.513], [5.162, 4.523, 19.244], [10.376, 5.509, 21.74], [3.372, 4.135, 23.214], [8.629, 2.844, 22.836], [7.939, 2.544, 15.831], [5.127, 8.096, 22.834], [2.146, 5.031, 17.226], [1.627, 6.625, 21.448], [5.125, 1.38, 21.443], [5.126, 6.627, 21.445], [3.374, 9.386, 23.197], [7.11, 8.175, 18.291], [3.292, 6.888, 17.789], [8.734, 7.434, 16.131], [3.955, 6.423, 13.156], [6.498, 3.058, 19.009], [10.328, 1.255, 15.487], [10.374, 6.947, 23.263], [3.376, 5.508, 21.74], [10.268, -0.137, 19.469], [8.407, 9.556, 18.956], [3.424, -0.141, 19.573], [6.903, 0.08, 19.613], [6.875, 5.512, 21.737], [4.014, 4.001, 16.503], [10.38, 1.695, 23.257], [5.156, 5.54, 17.441], [8.626, 8.099, 22.835], [7.007, 5.473, 19.602], [8.631, 4.104, 21.257], [1.63, 1.379, 21.438], [1.622, 9.351, 21.25], [8.452, 0.162, 17.3], [6.878, 9.391, 23.206], [3.241, 5.398, 19.63], [5.131, 9.352, 21.251], [10.381, 4.137, 23.214], [10.315, 1.468, 17.52], [3.376, 1.692, 23.263], [1.258, 2.169, 18.7], [4.268, 8.689, 17.09], [5.122, 4.101, 21.258], [5.125, 2.844, 22.838], [1.724, 7.857, 18.477], [6.876, 4.138, 23.208], [1.71, 4.047, 18.999], [6.801, 1.685, 17.616], [0.92, 10.158, 15.049], [3.764, 3.318, 18.384], [8.625, 6.628, 21.446], [10.378, 0.26, 21.73], [6.876, 1.698, 23.259], [1.626, 8.095, 22.834], [6.876, 0.262, 21.731], [3.378, 6.945, 23.266], [10.375, 9.389, 23.205], [8.627, 1.379, 21.443], [5.418, 0.275, 17.633], [9.664, 4.462, 14.733], [1.629, 2.844, 22.836], [1.626, 4.1, 21.255], [7.662, 1.117, 13.296], [0.798, 8.015, 15.419], [4.682, 9.976, 15.899], [3.485, 6.506, 15.627], [10.282, 3.515, 16.936], [8.088, 4.87, 17.051], [7.425, 2.302, 12.159], [5.476, 2.676, 16.428], [8.342, 0.496, 15.084], [1.634, 5.395, 13.615], [5.766, 2.076, 11.498], [2.603, 3.153, 15.256], [9.527, 7.076, 13.569], [1.079, 4.448, 15.471], [2.318, 7.512, 14.272], [5.092, 4.625, 14.777], [10.001, 5.374, 13.008], [3.877, -0.025, 12.984], [6.116, 2.882, 14.569]]}, "run_times": ["melt and quench of 2 cells with the learned potential PET-MAD, 64 runs (163 atoms): 3,228 to 6,364 s each on 4 vCPUs (AMD EPYC, Intel Xeon).", "r²SCAN relaxation, 128 runs (163 atoms): 107 to 753 s each on 16 vCPUs (AMD EPYC, Intel Xeon).", "HSE06 single point, 4 runs (163 atoms): 547 to 902 s each on 16 vCPUs (AMD EPYC, Intel Xeon)."]}